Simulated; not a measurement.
{"formula": "Ba5Sr2Ag", "space_group": "Pbam", "property": "orbital make-up of the electronic states", "method": {"name": "r²SCAN, with Löwdin's projections of the states", "program": "our DFT code", "known_error": "In our tests on 61 crystals, our DFT code and VASP agreed within 0.05 eV on a centre and 1 point on a share nine times in ten, but another choice of orbitals often changes a share by 10 to 60% of itself, and typically moves a centre by 0.1 eV, or by 0.3 for an early metal's d and 0.7 for a metal's p."}, "notes": ["Our DFT code projects the states on free atoms' orbitals, made orthogonal by Löwdin's method, and our own script averages over energy, so counts and shares are approximate.", "A shell's centre is the mean energy of the middle 80% of its filled states, over all its element's atoms, and its marks are the means around their 10% and 90% points. Its count includes its share of the bonds, so a formally empty shell has one too.", "Energies are from the Fermi level, and states are counted down to −12 eV, or −17 for Ba 5p. A shell may have gaps between its marks, so its centre is a mean and needn't be a level. Weight in a distant band can pull a mark far out, and the centre too.", "Densities of states are of both spins, and are converged to about 5%, except beside narrow peaks and in dips. Those at the Fermi level are averaged over about 0.1 eV, so beside a steep edge they take in its tail.", "The rest of the states lies in shells that aren't named, such as most elements' outer s, or in no orbital, as between the atoms. Most metals' empty p shells aren't projected on, so their neighbours' counts and shares take in part of that weight.", "The empty d shells of Ba and Sr are projected on for the shares, and not for the counts.", "The d shells of Ba and Sr are wide enough to take in part of the neighbours' states, so their weight at the Fermi level can be too high.", "These states are calculated without spin–orbit coupling, which would split Ba 5p."], "caution": "The crystal's structure or ground state is in some doubt; see the notes after the results.", "values": {"filled_shells": {"Ba 5p": {"electrons_per_atom": 6.0, "centre_eV": -14.64, "lower_mark_eV": -14.9, "upper_mark_eV": -14.4}, "Ag 4d": {"electrons_per_atom": 9.9, "centre_eV": -4.67, "lower_mark_eV": -4.8, "upper_mark_eV": -4.6}}, "states_at_the_fermi_level_per_eV_per_atom": 0.86, "mean_states_per_eV_per_atom_in_ranges_from_the_fermi_level": {"−1.5 to 0 eV": 0.91, "−0.3 to 0 eV": 1.09, "0 to 0.3 eV": 1.02, "0 to 1.5 eV": 1.5}, "shares_at_the_fermi_level_percent": {"Ba 5d": 62, "Sr 4d": 20, "the rest": 17}, "states_at_the_fermi_level_per_eV_per_atom_of_its_element": {"Ba 5d": 0.86, "Sr 4d": 0.69, "Ag 4d": 0.025}}, "structure": {"cell": {"a": 10.666, "b": 19.604, "c": 4.277}, "sites": [["Ba", "2a", 0, 0, 0], ["Ba", "4g", 0.0023, 0.2231, 0], ["Ba", "4h", 0.1859, 0.3984, 0.5], ["Sr", "4h", 0.183, 0.6033, 0.5], ["Ag", "2c", 0, 0.5, 0]], "relaxed_in": "r²SCAN", "starting_structure": "a calculated one from the Alexandria database"}, "ground_state": {"method": "r²SCAN", "program": "our DFT code", "energy_above_hull_meV_per_atom": 51, "magnetic_order": "antiferromagnetic"}, "notes_on_the_results": {"notes": ["Within 1.5 eV of the Fermi level the density of states, per eV and atom and averaged over about 0.1 eV, is highest (1.86) at +1.05 eV. Within 1.5 eV of the Fermi level it is lowest (0.43) at the lower end of that range.", "The remaining notes are on the crystal's structure and ground state.", "Only some starts reach its moments, and DFT often gives such a metal moments that the real one lacks, so this one's may not be real.", "In its magnetic order, a distortion shifts atoms by up to 0.09 Å, which is averaged out in the structure that is given."]}, "run_times": {"this_property": ["Our DFT code, r²SCAN single point with density of states, with its SCF unconverged, 6 runs (32 atoms, 240-point k-mesh for the density of states, spin-polarised): from 28 min to 70 min (both of those: 117 k-points) on 16 vCPUs, summing to 5.0 h.", "Our DFT code, r²SCAN single point with density of states, 6 runs (32 atoms, 240-point k-mesh for the density of states, spin-polarised): from 58 min (72 k-points) to 2.0 h (117 k-points) on 32 vCPUs (Intel Xeon), summing to 9.5 h.", "Together these used 382 vCPU-hours.", "Of these, the runs added for the analysis of the shells (methods run: r²SCAN) used 198 vCPU-hours.", "Of these, the runs added for the analysis of the Fermi level (methods run: r²SCAN) used 184 vCPU-hours.", "A calculation may also rest on runs that weren't added for it."]}}